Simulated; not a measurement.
{"formula": "Sr3Lu4O9", "space_group": "R32", "property": "Bader charges", "method": {"name": "r²SCAN, with Bader's analysis of the density", "program": "our DFT code", "known_error": "In our tests on over 100 crystals, our DFT code's and VASP's mean charges of an element differed by 0.01 e in the median, and by about 0.3 e at most, in perchlorates, where our DFT code's match a calculation with all the electrons."}, "notes": ["A Bader charge is not an oxidation state: in a salt it's usually smaller, and in an alloy it also counts how the atoms share the space.", "Our own script averages the atoms' charges, and gives any maximum of the density on a bond between two like atoms of a non-metal or metalloid to those atoms.", "The remaining notes are on the crystal's structure and ground state.", "The gap in r²SCAN is typically 20 to 30% too narrow, by our tests."], "caution": "The crystal's structure or ground state is in some doubt; see the notes after the results.", "structure": {"cell": {"a": 5.865, "c": 24.673}, "sites": [["Sr", "3a", 0, 0, 0], ["Sr", "6c", 0, 0, 0.4133], ["Lu", "6c", 0, 0, 0.1558], ["Lu", "6c", 0, 0, 0.2816], ["O", "9d", 0.5832, 0, 0], ["O", "18f", 0.0135, 0.4187, 0.4435]], "relaxed_in": "r²SCAN", "starting_structure": "a calculated one from the Open Quantum Materials Database"}, "values": {"mean_charges_e": {"Sr": 1.59, "Lu": 2.13, "O": -1.48}, "mean_basin_volumes_Å3": {"Sr": 18.0, "Lu": 12.2, "O": 15.8}}, "ground_state": {"method": "r²SCAN", "program": "our DFT code", "energy_above_hull_meV_per_atom": 68, "magnetic_order": "none"}, "notes_on_the_results": {"notes": ["The remaining notes are on the crystal's structure and ground state.", "Another structure of this formula, one built by analogy with a form of Ba₃Lu₄O₉, in space group R3, lies 15 meV per atom below the crystal."]}, "run_times": {"this_property": ["Our DFT code, r²SCAN single point with Bader charges (16 atoms, 196 k-points): 30 s on 4 vCPUs (AMD EPYC)."]}}